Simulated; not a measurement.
{"formula": "BaAg2SnS4", "space_group": "I222", "property": "relaxed structure and ground state", "method": {"name": "rVV10", "program": "VASP 6.6.1", "in_general": "The crystal is relaxed with density functional theory in VASP, a plane-wave PAW code, using rVV10, a nonlocal van der Waals functional, with spin. DFT starts from a learned potential's guess (PET-MAD or PET-OMat) where that lies near the starting structure, and from the starting structure too where the guess goes far. A few collinear magnetic orders are tried wherever a moment survives, and the relaxation keeps the starting symmetry unless such an order lowers it. All this is at 0 K, for perfectly ordered crystals, without zero-point energy, spin–orbit coupling or a Hubbard U. VASP gives the energies, forces and stresses, and our own optimiser moves the atoms and the cell, with the stress corrected for the finite cutoff."}, "values": {"volume_Å3_per_atom": 25.76, "density_g_per_cm3": 4.83, "formation_energy_eV_per_atom": -0.822, "band_gap_eV": 0.17, "least_direct_gap_eV": 0.82, "magnetic_order": "none"}, "structure": {"cell": {"a": 6.933, "b": 7.267, "c": 8.18}, "sites": [["Ag", "4i", 0, 0, 0.311], ["Ba", "2b", 0.5, 0, 0], ["Sn", "2d", 0, 0.5, 0], ["S", "8k", 0.2039, 0.3058, 0.1723]], "relaxed_in": "rVV10", "starting_structure": "a measured one from the Crystallography Open Database", "before_relaxation": {"space_group": "I222", "cell": {"a": 6.854, "b": 7.127, "c": 8.117}, "sites": [["Ag", "4i", 0, 0, 0.2959], ["Ba", "2b", 0.5, 0, 0], ["Sn", "2d", 0, 0.5, 0], ["S", "8k", 0.2016, 0.3057, 0.1681]]}}, "measured": ["Measured at an unlisted temperature: a = 6.854 Å, b = 7.127 Å and c = 8.117 Å (Teske and Vetter, Zeitschrift für anorganische und allgemeine Chemie 427, 200, 1976; COD 1509717). The relaxed volume is 3.9% larger. In the measured cell, the relaxed fractional coordinates put every atom within 0.13 Å of its measured place."], "notes_on_the_results": {"notes": ["Relaxed BaAg₂SnS₄: space group I222, 8 atoms in the primitive cell, 25.76 Å³ per atom, 4.83 g/cm³", "Neighbours: Ag has 4 S (2 at 2.50 and 2 at 2.87 Å, the nearest two 174° apart) and 1 Ag at 3.09 Å [AgS₄, with angles of 89, 93, 133 and 174°]. Ba has 8 S at 3.34 Å [BaS₈ triangular dodecahedron]. Sn has 4 S at 2.45 Å [SnS₄ tetrahedron]. S has 1 Sn at 2.45 Å, 2 Ag at 2.50 and 2.87 Å and 2 Ba at 3.34 Å. The shortest Ag–Sn distance is 3.80 Å and Ag–Ba 3.95 Å.", "DFT ends in this structure both from the starting structure and from a learned potential's guess.", "Formation energy: −0.822 eV per atom, from fcc Ag (space group Fm-3m), bcc Ba (space group Im-3m), grey Sn (space group Fd-3m) and orthorhombic S₈ (space group Fddd).", "Magnetism: no moments survive from a start with parallel spins.", "Band gap (rVV10): 0.17 eV, indirect, from the zone-boundary point k = (0, 0, 1) to Γ. The least direct gap is 0.82 eV, at the zone-boundary point k = (0, 0, 1). Here k is in the reciprocal axes of the conventional cell."]}, "run_times": {"this_calculation": ["VASP, rVV10 single point, 5 runs (8 atoms): from 40 s (3×3×3 k-mesh, spin-polarised, light settings) to 82 s (128 k-points) on 16 vCPUs, summing to 5.3 min.", "The learned potential PET-OMat, finite-difference Hessian to precondition DFT's relaxation, 2 runs (8 atoms): 12 s each on 4 vCPUs (Intel Xeon).", "VASP, rVV10 relaxation, 2 runs (8 atoms): 2.3 min (3×3×3 k-mesh, 6 steps) and 2.5 min (4×4×4 k-mesh, 3 steps) on 16 vCPUs (AMD EPYC).", "VASP, rVV10 single point with band energies (8 atoms, 108 k-points, bands at 110 k-points): 2.3 min on 16 vCPUs (AMD EPYC).", "Together these used 3.3 vCPU-hours."]}}